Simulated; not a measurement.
{"formula": "Fe5O(PO4)3", "space_group": "P-1", "property": "magnetic ground state among collinear orders", "method": {"name": "r²SCAN+U (U = 2.5 eV on Fe)", "program": "dft", "known_error": "On oxides and halides with a U in our tests, it told rightly whether a magnet has a net moment or is an antiferromagnet in 158 of 184, missed measured ordered moments by 0.3 μB on average, and gave an order to 10 of 11 that really have none. Its competing phases and elements may have used any of our builds. Put on one zero, their energies agreed within 0.13 meV per atom in nine of ten, but about one magnetic run in fifty ended in another state."}, "notes": ["The moments are spins alone, and a site's is that within a sphere whose radius is about 0.4 of its atom's shortest bond.", "A label such as Fe1 counts that element's sites, in the structure's order.", "In our tests on oxides, the gap in r²SCAN with a U missed measured ones by 0.5 eV on average, and was about as often too wide as too narrow."], "caution": "Some of these results are doubtful; see the notes after them.", "structure": {"cell": {"a": 6.27, "b": 8.501, "c": 9.497, "alpha": 95.09, "beta": 90.8, "gamma": 91.12}, "sites": [["Fe", "2i", -0.0001, 0.3816, 0.2219], ["Fe", "2i", 0.2397, 0.0753, 0.1172], ["Fe", "2i", 0.2442, 0.2561, 0.5535], ["Fe", "2i", 0.2537, 0.3282, 0.898], ["Fe", "2i", 0.4932, 0.3796, 0.2319], ["P", "2i", 0.2446, 0.6084, 0.4786], ["P", "2i", 0.249, 0.6731, 0.0854], ["P", "2i", 0.2593, 0.9648, 0.7618], ["O", "2i", 0.0459, 0.6076, 0.1534], ["O", "2i", 0.0573, 0.8542, 0.7662], ["O", "2i", 0.06, 0.7127, 0.4523], ["O", "2i", 0.2292, 0.4487, 0.3795], ["O", "2i", 0.2248, 0.3114, 0.1076], ["O", "2i", 0.2515, 0.8491, 0.102], ["O", "2i", 0.2352, 0.5552, 0.6347], ["O", "2i", 0.2462, 0.6094, 0.9254], ["O", "2i", 0.2587, 0.0511, 0.6292], ["O", "2i", 0.2548, 0.0868, 0.8931], ["O", "2i", 0.4498, 0.607, 0.1533], ["O", "2i", 0.4569, 0.6888, 0.4613], ["O", "2i", 0.4602, 0.862, 0.7726]], "relaxed_in": "r²SCAN+U (U = 2.5 eV on Fe)", "starting_structure": "a calculated one from the Materials Project"}, "values": {"magnetic_order": "antiferromagnetic", "kind_of_order_is_decided_in_this_method": false, "net_moment_μB_per_formula_unit": 0.0, "site_moments_μB": {"Fe1": [3.87, -3.87], "Fe2": [3.32, -3.32], "Fe3": [3.39, -3.39], "Fe4": [3.35, -3.35], "Fe5": [3.47, -3.47], "O2": [0.05, -0.05], "O3": [0.03, -0.03], "O5": [0.09, -0.09], "O7": [0.06, -0.06], "O8": [0.06, -0.06], "O9": [0.04, -0.04], "O10": [0.05, -0.05], "O12": [0.04, -0.04], "O13": [0.05, -0.05]}, "list_of_orders": [{"order": "spins opposed in none of the Fe1–Fe2 pairs at 3.08 Å, all of the Fe1–Fe5 pairs at 3.08 Å and none of the Fe3–Fe5 pairs at 3.69 Å", "energy_meV_per_magnetic_atom": -19.7}, {"order": "spins opposed in none of the Fe1–Fe2 pairs at 3.08 Å, all of the Fe1–Fe5 pairs at 3.08 Å and all of the Fe3–Fe5 pairs at 3.69 Å", "energy_meV_per_magnetic_atom": -19.5}, {"order": "the ground state's order (spins opposed in all of the Fe1–Fe2 pairs at 3.08 Å)", "energy_meV_per_magnetic_atom": -18.3}, {"order": "parallel spins", "energy_meV_per_magnetic_atom": 0}]}, "ground_state": {"method": "r²SCAN+U", "program": "dft", "energy_above_hull_meV_per_atom": 56}, "notes_on_the_results": {"notes": ["By their coarse meshes of k-points, the list's energies can be several meV off.", "Started from a learned potential's guess instead, DFT relaxes the crystal into another form, with space group P2_1/m and 12.27 Å³ per atom, which is 5 meV per atom lower, and which the energy above the hull doesn't count. That form is antiferromagnetic, with moments of up to 3.90 μB within atomic spheres.", "The magnetic order is undecided, since the lowest states are too close to rank with confidence. One of them has a net moment of 3.0 μB per formula unit, and the values are for another. Spins are opposed in all of the Fe1–Fe5 pairs at 3.09 Å and in none of the Fe2–Fe5 pairs at 3.11 Å.", "This is the lowest state found from 58 collinear starts. The list's distances and energies, per Fe, are from rougher runs with fewer k-points, on the structure relaxed from parallel spins. With the two compared states relaxed and with the full k-points, this state lies 22 meV per Fe below parallel spins. The order that is lowest in the list ends 0.8 meV per Fe above this one. The list leaves out further states, from −17.8 up.", "The electrons with a U may settle in several states, and this is the lowest that a search found in this cell."]}}